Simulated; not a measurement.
{"formula": "Ca3PuS4", "space_group": "P4/mmm", "property": "orbital make-up of the electronic states", "method": {"name": "r²SCAN, with Löwdin's projections of the states", "program": "our DFT code", "known_error": "In our tests on 61 crystals, our DFT code and VASP agreed within 0.05 eV on a centre and 1 point on a share nine times in ten, but another choice of orbitals often changes a share by 10 to 60% of itself, and typically moves a centre by 0.1 eV, or by 0.3 for an early metal's d and 0.7 for a metal's p."}, "notes": ["Our DFT code projects the states on free atoms' orbitals, made orthogonal by Löwdin's method, and our own script averages over energy, so counts and shares are approximate.", "A shell's centre is the mean energy of the middle 80% of its filled states, over all its element's atoms, and its marks are the means around their 10% and 90% points. Its count includes its share of the bonds, so a formally empty shell has one too.", "Energies are from the Fermi level, and states are counted down to −12 eV, or −17 for Pu 6d and S 3p. A shell may have gaps between its marks, so its centre is a mean and needn't be a level. Weight in a distant band can pull a mark far out, and the centre too.", "In reality the 5f states of Pu are much changed by spin–orbit coupling and by correlation, which are left out, so their figures are only a rough guide.", "Densities of states are of both spins, and are converged to about 5%, except beside narrow peaks and in dips. Those at the Fermi level are averaged over about 0.1 eV, so beside a steep edge they take in its tail.", "The rest of the states lies in shells that aren't named, such as most elements' outer s, or in no orbital, as between the atoms. Most metals' empty p shells aren't projected on, so their neighbours' counts and shares take in part of that weight.", "The empty d shell of Ca is projected on for the shares, and not for the counts.", "The d shells of Ca and Pu are wide enough to take in part of the neighbours' states, so their weight in the filled states and at the Fermi level can be too high.", "The remaining notes are on the crystal's structure and ground state.", "A partly filled 5f shell has several states in r²SCAN, and a calculation can end in one that is up to 0.1 eV per atom above the lowest, with another gap and another ranking of the magnetic orders. In our tests, r²SCAN's volumes for metals with moments on plutonium ran from 6% too small to 10% too large.", "The ground state's moments on plutonium are the spins alone, without the orbital moments that spin–orbit coupling brings. The real moments on plutonium, and their order, may be quite different, and in many such metals they vanish.", "DFT can miss strong correlation in the 5f bands of plutonium, so the real states at the Fermi level may be quite different.", "r²SCAN can give a metal moments that are too large, or that the real one lacks, and can choose the wrong order."], "caution": "The crystal's structure or ground state is in some doubt; see the notes after the results.", "structure": {"cell": {"a": 4.019, "c": 11.453}, "sites": [["Ca", "1a", 0, 0, 0], ["Ca", "2h", 0.5, 0.5, 0.2484], ["Pu", "1b", 0, 0, 0.5], ["S", "1c", 0.5, 0.5, 0], ["S", "1d", 0.5, 0.5, 0.5], ["S", "2g", 0, 0, 0.2482]], "relaxed_in": "r²SCAN", "starting_structure": "a calculated one from the Alexandria database"}, "values": {"filled_shells": {"Pu 6d": {"electrons_per_atom": 2.1, "centre_eV": null, "lower_mark_eV": null, "upper_mark_eV": -0.6}, "Pu 5f": {"electrons_per_atom": 5.6, "centre_eV": -0.75, "lower_mark_eV": -1.9, "upper_mark_eV": -0.3}, "S 3p": {"electrons_per_atom": 5.1, "centre_eV": -4.31, "lower_mark_eV": -5.4, "upper_mark_eV": -3.6}}, "states_at_the_fermi_level_per_eV_per_atom": 0.2, "mean_states_per_eV_per_atom_in_ranges_from_the_fermi_level": {"−1.5 to 0 eV": 0.5, "−0.3 to 0 eV": 0.25, "0 to 0.3 eV": 0.22, "0 to 1.5 eV": 0.36}, "shares_at_the_fermi_level_percent": {"Pu 5f": 71, "Pu 6d": 14, "Ca 3d": 11, "S 3p": 3, "the rest": 2}, "states_at_the_fermi_level_per_eV_per_atom_of_its_element": {"Ca 3d": 0.057, "Pu 6d": 0.22, "Pu 5f": 1.12, "S 3p": 0.012}}, "ground_state": {"method": "r²SCAN", "program": "our DFT code", "energy_above_hull_meV_per_atom": 28, "magnetic_order": "antiferromagnetic"}, "notes_on_the_results": {"notes": ["Part of Pu 6d lies far down, among the s bands, which pull its lower mark down to −14.1 eV, and can pull its centre too, which comes out at −5.51 eV, so neither is given as a value.", "Within 1.5 eV of the Fermi level the density of states, per eV and atom and averaged over about 0.1 eV, is highest (1.19) at −0.45 eV. It stays above half of that from −0.62 to −0.28 eV. Unaveraged, it is under 0.002, as in a gap or a very light band, from about −2.93 to −1.38 eV.", "The remaining notes are on the crystal's structure and ground state.", "Spin–orbit coupling takes the ground state's density of states at the Fermi level from 0.20 to 0.69 per eV per atom. So large a change may come from a sharp peak, and is then unreliable."]}, "run_times": {"this_property": ["Our DFT code, r²SCAN single point with density of states, 2 runs (16 atoms, 243 k-points, 768-point k-mesh for the density of states, spin-polarised): 47 to 51 s each on 16 vCPUs (Intel Xeon).", "Of these, the runs added for the analysis of the shells (methods run: r²SCAN) used 14 vCPU-minutes.", "Of these, the runs added for the analysis of the Fermi level (methods run: r²SCAN) used 13 vCPU-minutes.", "A calculation may also rest on runs that weren't added for it."]}}